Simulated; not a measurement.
{"formula": "Tb4CoCd", "space_group": "F-43m", "property": "plasma frequency and Fermi velocity", "method": {"name": "r²SCAN", "program": "Our DFT code and BoltzTraP2 26.3.1", "known_error": "In our tests on 28 metals, its plasma frequencies missed the measured ones by 13% in the median and were mostly too high, most of all in the magnets Fe and FeSn, at 1.7 and 2.6 times the measured."}, "notes": ["BoltzTraP2 interpolated the bands from 249 irreducible k-points. The sums over the Fermi surface are at 300 K, without spin–orbit coupling. The plasma frequency is Drude's, unscreened. All electrons are taken to have one mean free path λ, which isn't calculated. Correlations that make electrons heavier are left out.", "The remaining notes are on the crystal's structure and ground state.", "Tb is calculated as trivalent, with its 4f electrons held in the core, so their moment and levels are left out. Its PAW file is pslibrary's, regenerated with an added f projector that was set by agreement with VASP."], "values": {"plasma_frequency_eV": 1.82, "rms_fermi_velocity_1e5_m_per_s": 2.2, "resistivity_times_mean_free_path_1e-16_ohm_m2": 34.7}, "structure": {"cell": {"a": 13.395}, "sites": [["Tb", "16e", 0.0965, 0.0965, 0.0965], ["Tb", "24f", 0.3109, 0, 0], ["Tb", "24g", 0.5613, 0.25, 0.25], ["Co", "16e", 0.8905, 0.8905, 0.8905], ["Cd", "16e", 0.3297, 0.3297, 0.3297]], "relaxed_in": "r²SCAN", "starting_structure": "a calculated one from the Materials Project"}, "ground_state": {"method": "r²SCAN", "program": "our DFT code", "energy_above_hull_meV_per_atom": 0, "magnetic_order_without_4f_moments": "none"}, "notes_on_the_results": {"notes": ["On their own k-mesh, these sums have 0.66 states per eV and atom at the Fermi level."]}, "run_times": {"this_property": ["Our DFT code, r²SCAN single point with band energies, 9 runs (24 atoms, 5×5×5 k-mesh): from 20 s (bands at 10 k-points) to 7.0 min (bands at 320 k-points) on 16 vCPUs (AMD EPYC), summing to 23 min.", "BoltzTraP2, band interpolation and Boltzmann transport, 5 runs (24 atoms, 15 bands): from 4 s (10 irreducible k-points) to 9 s (249 irreducible k-points) on 4 vCPUs (AMD EPYC), summing to 25 s.", "Together these used 6.2 vCPU-hours."]}}